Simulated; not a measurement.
{"formula": "HfZrMnIr", "space_group": "F-43m", "property": "vacancy", "of": {"defect": "Mn vacancy", "charge": 0}, "method": {"name": "r²SCAN supercell, relaxed in a fixed cell", "program": "dft", "known_error": "In 25 pure metals the vacancy's energy was 0.3 eV from the measured one on average and up to 1.1 eV off; no alloy or metallic compound was checked, and of magnetic compounds only two oxides, whose O vacancies were 0.3 and 0.9 eV too high."}, "notes": ["It is in a supercell of 64 atoms that repeats every 11.2 Å.", "In the compound the chemical potential of Mn is at most its element's, and wherever it is lower, the vacancy costs less by as much.", "The values leave out spin–orbit coupling."], "structure": {"cell": {"a": 6.443}, "sites": [["Hf", "4a", 0, 0, 0], ["Zr", "4b", 0.5, 0.5, 0.5], ["Mn", "4c", 0.25, 0.25, 0.25], ["Ir", "4d", 0.75, 0.75, 0.75]], "relaxed_in": "r²SCAN", "starting_structure": "a calculated one from the Alexandria database"}, "values": {"formation_energy_with_its_atom_put_in_its_element_eV": 0.02, "the_same_with_no_atom_moved_eV": 0.08, "element_as": "antiferromagnetic δ-Mn (space group Im-3m, lower in r²SCAN than its usual form)", "change_of_net_moment_muB": 0.0}, "ground_state": {"method": "r²SCAN", "program": "dft", "energy_above_hull_meV_per_atom": 94, "magnetic_order": "none"}, "notes_on_the_results": {"notes": ["Relaxing moves the nearest atoms: 4 Hf by 0.01 Å inwards; 4 Zr by 0.04 Å inwards; 6 Ir by 0.01 Å outwards.", "A learned potential (PET-OMat) gave DFT its first guess, and found no other low minimum by pushing the atoms around this vacancy."]}, "run_times": {"this_property": ["The learned potential PET-OMat, relaxations of a supercell with a vacancy (63 atoms, 1 defect position): 20 s on 16 vCPUs (Intel Xeon).", "r²SCAN relaxation in a fixed cell, 2 runs (3×3×3 k-mesh, 4 steps): 23 s (63 atoms) and 60 s (64 atoms) on 16 vCPUs.", "r²SCAN single point, 4 runs (63 atoms): from 22 s (3×3×3 k-mesh) to 84 s (3×3×3 k-mesh, spin-polarised) on 16 vCPUs, summing to 3.7 min.", "r²SCAN single point, 2 runs (4 atoms): 3 s (432 k-points) and 7 s (3,456 k-points) on 4 vCPUs (AMD EPYC).", "Together these used 87 vCPU-minutes.", "Its runs, timed or not, include those on the perfect crystal, but not any shared ones behind its element's energy."]}}